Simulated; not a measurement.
{"formula": "NiInPuO6", "space_group": "P-31c", "property": "Bader charges", "method": {"name": "r²SCAN+U (U = 2.4 eV on Ni and 1 eV on Pu), with Bader's analysis of the density", "program": "our DFT code", "known_error": "In our tests on over 100 crystals, our DFT code's and VASP's mean charges of an element differed by 0.01 e in the median, and by about 0.3 e at most, in perchlorates, where our DFT code's match a calculation with all the electrons."}, "notes": ["A Bader charge is not an oxidation state: in a salt it's usually smaller, and in an alloy it also counts how the atoms share the space.", "Our own script averages the atoms' charges, and gives any maximum of the density on a bond between two like atoms of a non-metal or metalloid to those atoms.", "The values leave out spin–orbit coupling.", "The remaining notes are on the crystal's structure and ground state.", "In our tests on oxides, the gap in r²SCAN with a U missed measured ones by 0.5 eV on average, and was about as often too wide as too narrow.", "With spin–orbit coupling a gap in r²SCAN+U is usually too narrow, so it needn't be nearer the real one than the gap without.", "r²SCAN+U can choose the wrong magnetic order, or give one to a crystal that really has none."], "caution": "The crystal's structure or ground state is in some doubt; see the notes after the results.", "structure": {"cell": {"a": 5.182, "c": 9.406}, "sites": [["Ni", "2c", "1/3", "2/3", 0.25], ["In", "2b", 0, 0, 0], ["Pu", "2d", "2/3", "1/3", 0.25], ["O", "12i", 0.0068, 0.3477, 0.6322]], "relaxed_in": "r²SCAN+U (U = 2.4 eV on Ni and 1 eV on Pu)", "starting_structure": "a calculated one from the Alexandria database"}, "values": {"mean_charges_e": {"Ni": 1.36, "In": 2.06, "Pu": 2.76, "O": -1.03}, "mean_basin_volumes_Å3": {"Ni": 8.6, "In": 11.8, "Pu": 12.8, "O": 12.7}}, "ground_state": {"method": "r²SCAN+U", "program": "our DFT code", "energy_above_hull_meV_per_atom": 138, "magnetic_order": "antiferromagnetic"}, "notes_on_the_results": {"notes": ["The remaining notes are on the crystal's structure and ground state.", "The ground state's moments on plutonium are the spins alone, without the orbital moments that spin–orbit coupling brings. The real moments on plutonium, and their order, may be quite different, or they may vanish."]}, "run_times": {"this_property": ["Our DFT code, r²SCAN+U single point with Bader charges (18 atoms, 196 k-points, spin-polarised): 36 s on 16 vCPUs (Intel Xeon)."]}}